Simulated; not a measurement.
{"formula": "Sr3Rh6Bi5", "space_group": "Pmmn", "property": "orbital make-up of the electronic states", "method": {"name": "r²SCAN, with Löwdin's projections of the states", "program": "our DFT code", "known_error": "In our tests on 61 crystals, our DFT code and VASP agreed within 0.05 eV on a centre and 1 point on a share nine times in ten, but another choice of orbitals often changes a share by 10 to 60% of itself, and typically moves a centre by 0.1 eV, or by 0.3 for an early metal's d and 0.7 for a metal's p."}, "notes": ["Our DFT code projects the states on free atoms' orbitals, made orthogonal by Löwdin's method, and our own script averages over energy, so counts and shares are approximate.", "A shell's centre is the mean energy of the middle 80% of its filled states, over all its element's atoms, and its marks are the means around their 10% and 90% points. Its count includes its share of the bonds, so a formally empty shell has one too.", "Energies are from the Fermi level, and states are counted down to −12 eV, or −17 for Bi 6s and Bi 6p. A shell may have gaps between its marks, so its centre is a mean and needn't be a level. Weight in a distant band can pull a mark far out, and the centre too.", "Densities of states are of both spins, and are converged to about 5%, except beside narrow peaks and in dips. Those at the Fermi level are averaged over about 0.1 eV, so beside a steep edge they take in its tail.", "The rest of the states lies in shells that aren't named, such as most elements' outer s, or in no orbital, as between the atoms. Most metals' empty p shells aren't projected on, so their neighbours' counts and shares take in part of that weight.", "The empty d shell of Sr is projected on for the shares, and not for the counts.", "The d shell of Sr is wide enough to take in part of the neighbours' states, so its weight at the Fermi level can be too high.", "These states are calculated without spin–orbit coupling, which would split Bi 6p."], "structure": {"origin_choice": 2, "cell": {"a": 4.391, "b": 13.304, "c": 11.279}, "sites": [["Sr", "2a", 0.25, 0.25, 0.2419], ["Sr", "4e", 0.25, 0.584, 0.2402], ["Rh", "2b", 0.25, 0.75, 0.5034], ["Rh", "2b", 0.25, 0.75, 0.9878], ["Rh", "4e", 0.25, 0.0852, 0.4985], ["Rh", "4e", 0.25, 0.5684, 0.8767], ["Bi", "2a", 0.25, 0.25, 0.6369], ["Bi", "4e", 0.25, 0.1174, 0.9871], ["Bi", "4e", 0.25, 0.5806, 0.6381]], "relaxed_in": "r²SCAN", "starting_structure": "a calculated one from the Alexandria database"}, "values": {"filled_shells": {"Rh 4d": {"electrons_per_atom": 8.6, "centre_eV": -2.22, "lower_mark_eV": -4.0, "upper_mark_eV": -0.8}, "Bi 6s": {"electrons_per_atom": 1.7, "centre_eV": -11.48, "lower_mark_eV": -12.0, "upper_mark_eV": -7.6}, "Bi 6p": {"electrons_per_atom": 3.5, "centre_eV": -3.34, "lower_mark_eV": -4.9, "upper_mark_eV": -0.8}}, "states_at_the_fermi_level_per_eV_per_atom": 0.63, "mean_states_per_eV_per_atom_in_ranges_from_the_fermi_level": {"−1.5 to 0 eV": 0.9, "−0.3 to 0 eV": 0.66, "0 to 0.3 eV": 0.56, "0 to 1.5 eV": 0.55}, "shares_at_the_fermi_level_percent": {"Rh 4d": 56, "Bi 6p": 25, "Sr 4d": 11, "Bi 6s": 2, "the rest": 6}, "states_at_the_fermi_level_per_eV_per_atom_of_its_element": {"Sr 4d": 0.33, "Rh 4d": 0.83, "Bi 6s": 0.027, "Bi 6p": 0.45}}, "ground_state": {"method": "r²SCAN", "program": "our DFT code", "energy_above_hull_meV_per_atom": 25, "magnetic_order": "none"}, "notes_on_the_results": {"notes": ["Within 1.5 eV of the Fermi level the density of states, per eV and atom and averaged over about 0.1 eV, is highest (1.57) at −1.25 eV. Within 1.5 eV of the Fermi level it is lowest (0.30) at the upper end of that range."]}, "run_times": {"this_property": ["Our DFT code, r²SCAN single point with density of states, 2 runs (28 atoms, 96 k-points, 450-point k-mesh for the density of states): 6.5 to 8.6 min each on 16 vCPUs (Intel Xeon).", "Of these, the runs added for the analysis of the shells (methods run: r²SCAN) used 2.3 vCPU-hours.", "Of these, the runs added for the analysis of the Fermi level (methods run: r²SCAN) used 1.7 vCPU-hours.", "A calculation may also rest on runs that weren't added for it."]}}